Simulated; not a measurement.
{"formula": "In3CrS6", "space_group": "R3", "property": "effective masses", "method": {"name": "r²SCAN without spin–orbit coupling or phonons, as the bare bands' conductivity masses, averaged over each edge's carriers at 300 K", "program": "The DFT code and BoltzTraP2 26.3.1", "known_error": "We have no test on magnets or on bands as narrow as its holes', whose masses depend strongly on the functional, and whose real carriers often hop as small polarons."}, "notes": ["A carrier's mass is the harmonic mean over directions.", "The distance to the next band is the least at one k-point, among the states within 0.1 eV of the edge.", "The masses are averaged over magnetic domains.", "Spin–orbit coupling on its heavy atoms can change the masses markedly.", "The moments are held in their order, which a real crystal may have lost at 300 K. Another order, even of nearly the same energy, can halve or double a heavy mass.", "The remaining notes are on the crystal's structure and ground state.", "r²SCAN can choose the wrong magnetic order, or give one to a crystal that really has none."], "caution": "The crystal's structure or ground state is in some doubt; see the notes after the results.", "values": {"electron_mass_mₑ": 1.3, "electron_masses_by_direction_mₑ": {"in the ab plane": 1.5, "along c": 1.0}, "electron_density_of_states_mass_mₑ": 3.1, "effective_density_of_conduction_states_at_300_K_per_cm3": 1.3e+20, "distance_to_the_next_conduction_band_of_its_spin_eV": 0.2, "hole_mass_mₑ": 3.6, "hole_masses_by_direction_mₑ": {"in the ab plane": 3.5, "along c": 3.7}, "hole_density_of_states_mass_mₑ": 6.0, "effective_density_of_valence_states_at_300_K_per_cm3": 3.7e+20, "distance_to_the_next_valence_band_of_its_spin_eV": 0.01}, "structure": {"cell": {"a": 6.464, "c": 17.321}, "sites": [["In", "3a", 0, 0, 0], ["In", "3a", 0, 0, 0.2067], ["In", "3a", 0, 0, 0.4897], ["Cr", "3a", 0, 0, 0.6961], ["S", "9b", 0.0362, 0.3405, 0.7677], ["S", "9b", 0.0456, 0.6694, 0.2717]], "relaxed_in": "r²SCAN", "starting_structure": "a calculated one from the Alexandria database"}, "ground_state": {"method": "r²SCAN", "program": "dft", "energy_above_hull_meV_per_atom": 40, "magnetic_order": "antiferromagnetic"}, "notes_on_the_results": {"notes": ["The magnetic cell is twice as large as the crystal's primitive cell. That folds the bands, so the next band can be the same one, brought from another wavevector.", "The interpolation failed our checks on a uniform k-mesh of 144 points, so these masses are from one of 405, with any finer points near the band edges.", "The remaining notes are on the crystal's structure and ground state.", "Without a U, the gap in r²SCAN of a compound with moments on an open d shell can be several times too narrow."]}, "run_times": {"this_property": ["r²SCAN single point with band energies, 13 runs (20 atoms, 108 k-points, spin-polarised): from 30 s (bands at 1 k-point) to 3.5 min (bands at 320 k-points) on 16 vCPUs (AMD EPYC), summing to 29 min.", "BoltzTraP2, band interpolation and Boltzmann transport (20 atoms, 16 bands, 596 irreducible k-points): 12 s on 4 vCPUs (Intel Xeon).", "BoltzTraP2, band interpolation and Boltzmann transport (20 atoms, 16 bands, 1,729 irreducible k-points): 28 s on 32 vCPUs (Intel Xeon).", "Together these used 8.1 vCPU-hours."]}}